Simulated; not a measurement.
{"step": "Si• + NH₃ → Si–NH₂ + H", "site": "a dangling bond on Si, backed by three O", "place": "2.6 Å into the amorphous SiO₂ from interface 1, Si(001) under SiO₂", "stack": "SiO₂ on Si(001) (model 2)", "series": ["a molecule that passivates one dangling bond and frees an H atom (at H141, a dangling bond on Si, backed by three O) in a stack of SiO₂ on Si(001) (model 2), by the molecule", "the step X• + NH₃ → X–NH₂ + H (X is the site's own atom), at the dangling bonds in a stack of SiO₂ on Si(001) (model 2)"], "model": "The clean cell has 257 atoms and is 12.2 × 12.2 Å in the plane. It repeats 18 Å of Si and 12 Å of amorphous SiO₂, with no vacuum. In the plane the Si has r²SCAN's lattice constant (a = 5.444 Å). The film is one small, fully bonded network of about 2.2 g/cm³, which stands in for the glass. The channel's atoms with one, two and three bonds to O number 5, 4 and 3 at interface 1, and 3, 4 and 5 at interface 2. The cell is one of 48 networks that were annealed by switching bonds under a model of springs, with six H atoms on chosen sorts of site. The learned potential PET-MAD relaxed the lowest, and r²SCAN chose among eight for a low energy, a clean gap, a small field in the channel and a usual density. The cell was aged until 47 anneals and pushes with PET-MAD proposed nothing that r²SCAN put 0.01 eV lower. r²SCAN then relaxed its atoms and its period. A real interface has many local structures, and this is only one.", "method": "Plane-wave PAW DFT in our DFT code, with waves that fade out about a cutoff of 510 eV and end at 561, the one k-point (¼, ¼, ¼) and 0.01 eV of Gaussian smearing. A model of springs sketched routes for this step, with its possible partners and the sides from which they meet. PET-MAD and another learned potential followed those, and proposed 6 routes. The meta-GGA r²SCAN took a single point at each one's top, and relaxed the ends of the lowest 5, with all atoms free in a fixed lattice. It ran a climbing-image nudged elastic band of five inner images on 3 of them, and the one with about the lowest top is given, with a preference for the named bonds and for low ends. That path's top came before one of its bonds broke, so it was run again for the part in which that breaks, which is the part given. The screened hybrid HSE06 then relaxed that route's ends and band again. The values in the double range-separated hybrid HISS and the long-range corrected hybrid LC-ωPBE are single points on HSE06's structures. The values in r²SCAN+rVV10 and the GGA RPBE are single points on r²SCAN's structures. The periodic images of each stage's fitted dipole are removed by this study's own model of layered dielectrics. Every functional's start, top and end were solved with a search for lower electronic states. This is one step at one site of one model, and another mechanism can be lower. The energies have no vibrations, tunnelling or temperature.", "known_errors": "Against 10 measured activation energies of H₂'s reaction with dangling bonds and of the H's loss, with zero-point terms, HSE06 was 0.35 eV off on average (16% of their size). That missed our marks, but beat predicting no change between like cases. The others' mean misses were: HISS 0.36 eV (17%), r²SCAN 0.39 eV (18%). At the Si and Ge of a channel, its barriers counted from H₂ in the gas were on average 0.33 eV too low (21%), and its energies to free an H atom 0.48 eV too high (18%). Some of the measured barriers count from H₂ dissolved in the oxide, which could move that first error by 0.1 eV (6%) either way. Those are all in Si, SiGe, SiC or SiO₂, and no other material's, passivant's or step's energy was checked. In 162 cases drawn at random, a wider search from another seed found a top over 0.1 eV lower in r²SCAN for 11, by up to 1.05 eV (65% of its barrier). In 124 cases, VASP's r²SCAN barrier on the same structures differed by 0.01 eV on average (0.9%). A site alone was relaxed once from the clean stack's structure, with no search for lower forms. ", "notes": ["In HSE06 and r²SCAN the step between the relaxed ends differs from its name, as Si140–N258 is bonded at both ends.", "In HSE06 and r²SCAN the H that is given off ends bonded to H134, and not as a free atom.", "This is only the part of a route in which N258–H261 breaks, and its start is a well on that route. ", "In HSE06, HISS, r²SCAN, r²SCAN+rVV10 and RPBE the start has an electron in the stack's own bands, or on atoms further from the site. Its energy then may depend on this thin cell, so no barrier or reaction energy uses it.", "In LC-ωPBE the start has spin or a change of bonds elsewhere in the stack. Its energy then depends on this thin cell, so no barrier or reaction energy uses it.", "In RPBE the top has an electron in the stack's own bands, or on atoms further from the site. Its energy then may depend on this thin cell, so no barrier or reaction energy uses it."], "conventions": "The reaction energy is the end's less the start's. Each is this route's own local minimum, with the reactants or the products side by side, and their lowest form can lie well under it. Atoms keep their numbers in the clean stack, but for added ones and the site's own H, which follow those, and z runs across the layers. Each near atom is given in one periodic image, so a bond may cross the cell's edge. An IAO charge is an atom's charge in our DFT code's intrinsic atomic orbitals.", "bonds_in_HSE06": {"broken": ["Si133–H134", "N258–H261"], "formed": ["H134–H261"]}, "paths": {"HSE06": {"distance_along_it_angstrom": [0.0, 2.31, 4.3, 6.49, 8.41, 9.8, 11.19], "uncorrected_energy_eV": [0.0, 0.02, 0.06, 1.34, 0.55, 0.47, 0.42], "lengths_angstrom": {"Si133–H134": [1.49, 1.49, 1.49, 1.78, 2.5, 2.76, 2.77], "H134–H261": [3.96, 3.15, 2.73, 0.93, 0.75, 0.75, 0.75], "N258–H261": [1.02, 1.02, 1.02, 1.48, 3.15, 3.7, 3.65]}}, "r²SCAN": {"distance_along_it_angstrom": [0.0, 2.19, 4.48, 6.82, 8.69, 10.48, 12.16], "uncorrected_energy_eV": [0.0, 0.01, 0.06, 1.25, 0.5, 0.38, 0.34], "lengths_angstrom": {"Si133–H134": [1.49, 1.49, 1.49, 1.78, 2.47, 2.79, 2.82], "H134–H261": [3.99, 3.22, 2.83, 0.93, 0.75, 0.75, 0.75], "N258–H261": [1.02, 1.02, 1.02, 1.5, 3.06, 3.76, 3.43]}}}, "hydrogen's_vibrations_in_r²SCAN": {"moving_atoms_with_all_others_held": ["H134", "H261"], "harmonic_modes_per_cm": {"start": [807, 850, 1179, 1204, 2139, 3264], "top": ["471i", 592, 915, 1169, 1282, 1713], "end": [31, 125, 205, 266, 333, 4331]}, "zero_point_energy_to_add_eV": {"barrier": {"H": -0.234, "D": -0.165}, "reverse_barrier": {"H": 0.023, "D": 0.017}, "reaction_energy": {"H": -0.257, "D": -0.182}}}, "electrons_in_HSE06": {"gap of Si, eV": 1.13, "start": {"iao_charges": {"N258": -0.73, "H259": 0.34, "H260": 0.37, "H261": 0.36, "Si140": 1.79}, "hirshfeld_spins": {"Si120": 0.01, "Si115": 0.01, "Si18": 0.01, "Si72": 0.01}}, "top": {"iao_charges": {"N258": -0.84, "H259": 0.33, "H260": 0.32, "H261": 0.18, "Si140": 1.77}, "hirshfeld_spins": {"Si133": 0.21, "Si126": 0.15, "Si117": 0.08, "H261": 0.06}, "localised orbitals over the valence edge of Si": [{"spin": "up", "filling": 1.0, "largest_shares": {"Si133": 0.17, "Si126": 0.15, "Si117": 0.09, "H134": 0.06}}]}, "end": {"iao_charges": {"N258": -0.96, "H259": 0.29, "H260": 0.32, "H261": 0.02, "Si140": 1.76}, "hirshfeld_spins": {"Si133": 0.48, "Si126": 0.14}, "localised orbitals over the valence edge of Si": [{"eV": 0.0, "spin": "up", "filling": 1.0, "largest_shares": {"Si133": 0.37, "Si126": 0.15, "O234": 0.06, "H134": 0.06}}]}}, "ends_in_HSE06": {"start": [{"atom": "N258", "bonds_angstrom": {"H260": 1.019, "H261": 1.024, "H259": 1.027, "Si140": 1.819}, "bond_angles_degrees": [105.9, 106.7, 107.3, 107.7, 111.5, 117.2]}, {"atom": "H259", "bonds_angstrom": {"N258": 1.027}}, {"atom": "H260", "bonds_angstrom": {"N258": 1.019}}, {"atom": "H261", "bonds_angstrom": {"N258": 1.024}}, {"atom": "Si140", "bonds_angstrom": {"O244": 1.576, "O224": 1.582, "O200": 1.589, "N258": 1.819}, "bond_angles_degrees": [99.6, 101.8, 110.3, 110.4, 114.6, 118.6]}], "end": [{"atom": "N258", "bonds_angstrom": {"H259": 1.005, "H260": 1.006, "Si140": 1.679}, "bond_angles_degrees": [108.9, 116.0, 116.5]}, {"atom": "H259", "bonds_angstrom": {"N258": 1.005}}, {"atom": "H260", "bonds_angstrom": {"N258": 1.006}}, {"atom": "H261", "bonds_angstrom": {"H134": 0.748}}, {"atom": "Si140", "bonds_angstrom": {"O244": 1.608, "O224": 1.614, "O200": 1.625, "N258": 1.679}, "bond_angles_degrees": [105.4, 107.5, 109.5, 110.8, 111.7, 111.9]}]}, "near_atoms_in_HSE06_angstrom": {"start": {"H261": [1.77, 1.67], "H134": [-0.28, -0.9, -1.02], "N258": [0.83, 2.01, 0.97], "H260": [0.19, 1.24, 1.12], "H259": [0.58, 2.73, 1.65], "O244": [-0.24, 1.57, -1.4], "Si140": [0.86, 2.5, -0.79], "Si133": [-0.06, -1.72, -2.23], "O197": [-2.74, 1.55, 0.69], "O200": [2.39, 2.2, -1.12], "Si146": [-1.34, 1.45, -2.63], "O250": [0.45, 3.32], "O245": [-1.52, 1.24, 3.01], "O203": [-1.01, -1.28, 3.44], "O224": [0.57, 4.05, -0.93], "Si158": [-0.6, 0.22, 3.86], "Si150": [-2.7, 2.02, 2.23], "O240": [3.35, 0.63, 2.28], "O246": [-1.02, -4.13, 0.38], "Si130": [2.42, 0.93, 3.59], "Si157": [3.27, 1.51, -2.32], "O192": [-2.32, 3.58, 2.2], "O204": [0.06, 3.87, 3.17], "O194": [2.32, 2.56, 3.72], "Si161": [1.59, 5.28], "Si167": [-1.22, 4.69, 2.53], "O210": [-0.77, 5.47, 1.19], "Si176": [1.51, 3.95, 3.94], "O230": [2.23, 5.21, 3.26]}, "top, those over 0.1 Å from the start": {"H261": [0.0, 0.0, 0.0], "H134": [-0.43, -0.65, -0.51], "N258": [0.63, 1.19, 0.61], "H260": [-0.05, 1.48], "H259": [1.46, 0.84, 1.09], "O244": [0.04, 1.64, -1.89], "Si140": [0.99, 2.2, -0.75], "Si133": [-0.21, -1.45, -2.08], "O197": [-2.64, 1.51, 0.78], "O200": [2.53, 1.87, -1.06], "Si146": [-1.32, 1.5, -2.76], "O245": [-1.51, 1.28, 3.14], "O224": [0.78, 3.78, -0.63], "Si157": [3.47, 1.51, -2.35], "O204": [0.02, 3.9, 3.3], "Si161": [1.62, 5.07, -1.18]}, "end, those over 0.1 Å from the start": {"H261": [0.18, -1.29], "H134": [0.1, -0.96, 0.43], "N258": [0.52, 2.34, 0.98], "H260": [0.24, 1.43], "H259": [1.24, 2.69, 1.59], "Si140": [0.82, 2.5, -0.67], "O200": [2.36, 2.14, -1.04], "O245": [-1.59, 1.26, 3.1], "O224": [0.6, 4.01, -1.18], "O204": [-0.04, 3.97, 3.41]}}, "other_routes_in_r²SCAN": ["Its end relaxed to quite another structure.", "Its top lies 0.35 eV over the given one's, and in it Si140–N258 doesn't change as named.", "Its top lies 0.80 eV over the given one's."], "run_times": ["r²SCAN relaxation in our DFT code (257 atoms): 65 s on 16 vCPUs (AMD EPYC).", "r²SCAN single point with a search for lower states in our DFT code, 2 runs (256 to 257 atoms): 113 to 159 s each on 16 vCPUs (AMD EPYC).", "sketches of the reaction's routes from a model of springs: 5 s on 2 vCPUs (AMD EPYC).", "searches for saddles and their ends with a learned potential, and not DFT (260 atoms): 119 s on one shared H100.", "r²SCAN single point in our DFT code, 6 runs (260 atoms): 96 to 316 s each on 16 vCPUs (AMD EPYC 9755, Intel Xeon).", "r²SCAN relaxation of a reaction's end in our DFT code, 15 runs (256 to 260 atoms): 98 to 2,767 s each on 16 vCPUs (AMD EPYC, AMD EPYC 9755, Intel Xeon).", "search of the reaction's routes with the learned potential PET-MAD (260 atoms): 1,131 s on 16 vCPUs (AMD EPYC).", "r²SCAN elastic band in our DFT code, 3 runs (260 atoms): 4,253 to 5,941 s each on 32 vCPUs (AMD EPYC 9755, Intel Xeon).", "r²SCAN elastic band in our DFT code (260 atoms): 246 s on one H100.", "r²SCAN relaxation of a reaction's end in our DFT code, 2 runs (260 atoms): 11 to 19 s each on one H100.", "r²SCAN single point with a search for lower states in our DFT code, 3 runs (260 atoms): 13 to 18 s each on one H100.", "HSE06 relaxation in our DFT code (257 atoms): 22 s on one H200.", "HSE06 single point with a search for lower states in our DFT code, 2 runs (256 to 257 atoms): 31 to 37 s each on one H200.", "HSE06 relaxation of a reaction's end in our DFT code, 2 runs (260 atoms): 23 to 59 s each on one H100.", "HSE06 elastic band in our DFT code (260 atoms): 348 s on one H100.", "HSE06 single point with a search for lower states in our DFT code, 3 runs (260 atoms): 38 to 48 s each on one H100.", "HSE06 relaxation of a reaction's end in our DFT code (256 atoms): 21 s on one H200.", "HISS single point with a search for lower states in our DFT code, 3 runs (260 atoms): 50 to 62 s each on one H100.", "HISS single point with a search for lower states in our DFT code, 2 runs (256 to 257 atoms): 46 to 52 s each on one H200.", "RPBE single point with a search for lower states in our DFT code, 3 runs (260 atoms): 12 to 13 s each on one H100.", "RPBE single point with a search for lower states in our DFT code, 2 runs (256 to 257 atoms): 91 to 97 s each on 16 vCPUs (AMD EPYC).", "r²SCAN+rVV10 single point with a search for lower states in our DFT code, 3 runs (260 atoms): 14 to 18 s each on one H100.", "r²SCAN+rVV10 single point with a search for lower states in our DFT code, 2 runs (256 to 257 atoms): 157 to 172 s each on 16 vCPUs (AMD EPYC).", "LC-ωPBE single point with a search for lower states in our DFT code, 3 runs (260 atoms): 131 to 198 s each on one H100.", "LC-ωPBE single point with a search for lower states in our DFT code, 2 runs (256 to 257 atoms): 85 to 88 s each on one H200.", "r²SCAN displacements of hydrogen in our DFT code, 3 runs (260 atoms): 649 to 1,880 s each on 16 vCPUs (AMD EPYC, AMD EPYC 9755, Intel Xeon)."]}